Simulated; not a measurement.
{"material": "A free film of monoclinic (P2₁/c) Hf0.5Zr0.5O2 with (001) faces, 6 layers of cations thick, in a 2×1 cell, at its crystal's own lattice, bare, doped with 1 × (2 Ga for Hf and 1 O vacancy) in the cell", "series": ["A free film of Hf0.5Zr0.5O2, 6 layers of cations thick, with 4 in each, at its crystal's own lattice, doped with 1 × (2 Ga for Hf and 1 O vacancy) in the cell. What changes is the phase and its face.", "A free film of monoclinic (P2₁/c) Hf0.5Zr0.5O2 with (001) faces, 6 layers of cations thick, in a 2×1 cell, at its crystal's own lattice, bare, doped with 1 × (a dopant's neutral group) in the cell. What changes is the dopant.", "A free film of a compound in the phase monoclinic (P2₁/c) with (001) faces, 6 layers of cations thick, in a 2×1 cell, at its crystal's own lattice, bare, doped with 1 × (2 Ga for the host's cation and 1 O vacancy) in the cell. What changes is the compound."], "method": "Plane-wave PAW DFT in VASP 6.6.1, with static nuclei and a 600 eV cutoff, on a neutral periodic film of Zr12Hf10Ga2O47 with 14 Å of vacuum and a dipole correction. It was cut from the crystal's r²SCAN+rVV10 structure (indexed on a cell of 5.109, 5.208 and 5.269 Å at 90.0°, 99.2° and 90.0°), with a face of 10.217 × 5.208 Å at 90.0°. Hf and Zr fill alternate planes, which cross the film. Energies are on a 1×2 k-mesh that is shifted off Γ. Levels are on a 1×2 one with Γ, which can miss a band's edge, and so are HSE06's energies, as differences from r²SCAN+rVV10's. One-shot HSE06 is HSE06's energy and levels on r²SCAN+rVV10's orbitals, without self-consistency. There is no vibrational energy, substrate or electrode. The cell has 24 cation sites, 4 in each layer, so the dopants aren't dilute. At each depth the learned potential PET-MAD, with an electrostatic term of ours, searched their sites and surroundings, from the undoped film's r²SCAN+rVV10 structure. The dopants stay in the named layers of cations, or for an anion beside them, and anything that only balances their charge may lie about a layer further. The middle is only 2 layers under a face's, so it isn't the bulk. It is both central layers, which dopants may share, so the sign of the vacuum's step there can depend on which the search took. A dopant may also take a Zr's place, and that Zr then takes a nearby Hf's in its layer. r²SCAN+rVV10 relaxed the lowest few, with every atom free and steps from PET-MAD, and the other functionals' values are single points on the lowest that keeps the phase, or failing that the lowest. For the solution energy the undoped film takes up 2 cations of β-Ga2O3 and gives off 2 cations of monoclinic HfO2. By our own mark, a doped film keeps its phase if the bonds of the half of its cations that lie furthest from the dopants are, as vectors, within 0.16 Å of the undoped film's on average.", "known_errors": ["r²SCAN+rVV10's segregation energies, against 4 estimated from annealed surfaces (Y in ZrO2 and Al2O3, Ca in MgO and Mg in Al2O3): 143% off on average (our mark is 50%), and 3 are too large in size; 4 of 4 have the right sign. This missed our marks. Their trends across dopants, and the solution energies, are unchecked.", "The crystals' ionisation energies in HSE06, one-shot or self-consistent, against 9 from photoemission on oxides and GaN: 7% off on average (our mark is 10%), and 3 are too large in size; the changes between them are 71% off (mark 50%), and 24 of 27 go the right way. This missed our marks.", "A search with twice the effort, from another seed, found a lower form, by over 0.05 eV a cell, in 3 of 35 of the dopants' depths that keep their phase. The largest gain was 1.05 eV a cell, or 70% of their mean solution energy.", "In PBEsol, Quantum ESPRESSO's energies for each area differ from VASP's by 1.1% on average, in 82 of our bare films.", "On average over the 306 of our bare Hf0.5Zr0.5O2 films that had both, one-shot HSE06 differs from self-consistent HSE06 by 0.2% in the energy for each area, +0.05 eV (+0.6%) in the ionisation energy and +0.13 eV (+2.4%) in the gap.", "A dopant's own empty level may be further off. One-shot gaps are wider than self-consistent ones by 10% in TiO2, 32% in CeO2, and within 5% of them in our other compounds that had both.", "A doped film often has several nearly tied forms, and which is lowest can change the vacuum's step by 1 eV, or as much as its whole size."], "doubts": ["Some of these results are doubtful; see the notes after them."], "thickness_at_the_crystal's_density_nm": 1.56, "segregation_energy_eV_per_Ga": {"about": "The film's energy with the dopants there, over that with them in its middle.", "in the top layer": {"r²SCAN+rVV10": -1.006, "r²SCAN": -0.98, "PBEsol": -0.996, "LDA": -1.086, "one-shot HSE06": -1.024, "methods_agree_on_the_sign": "yes"}, "in the second layer": {"r²SCAN+rVV10": -0.321, "r²SCAN": -0.29, "PBEsol": -0.325, "LDA": -0.416, "one-shot HSE06": -0.302, "methods_agree_on_the_sign": "yes"}}, "about_the_edges": "Against the vacuum beside each face. The film's own edges are its last filled and first empty levels, wherever in the film they lie.", "the_undoped_film's_own_edges_eV": {"r²SCAN+rVV10": {"top": {"ionisation_energy": 7.33, "electron_affinity": 3.25}, "bottom": {"ionisation_energy": 7.81, "electron_affinity": 3.73}, "gap": 4.08}, "one-shot HSE06": {"top": {"ionisation_energy": 8.1, "electron_affinity": 2.8}, "bottom": {"ionisation_energy": 8.58, "electron_affinity": 3.28}, "gap": 5.3}}, "about_the_sites": "Coordinations are Hoppe's effective ones, with their weighted bond lengths, and charges are Bader's. A vacancy's place is the undoped film's O site that is left over when the others are paired with the doped film's anions. Those often move so that two or more sites share the vacancy, and another of them, a few Å away, could then as well have been given.", "with_the_dopants": {"in the top layer": {"search": "PET-MAD relaxed 806 starts, of which 0 left the phase, and r²SCAN+rVV10 relaxed 3. Of PET-MAD's starts, 10 came from the forms that like dopants or hosts take. The others ended +0.02 and +0.03 eV from this one.", "r²SCAN+rVV10_change_in_the_bonds_far_from_them_A": 0.02, "that_change_in_each_layer_from_the_top_A": [0.64, 0.28, 0.08, 0.03, 0.02, 0.01], "solution_energy_eV_per_Ga": {"r²SCAN+rVV10": -0.163, "r²SCAN": -0.151, "PBEsol": -0.193, "LDA": -0.198, "one-shot HSE06": -0.169, "methods_agree_on_the_sign": "yes"}, "change_from_the_undoped_film_in_the_top's_vacuum_over_the_bottom's_eV": {"PBEsol": 0.45, "LDA": 0.46}, "the_film's_own_edges_eV": {"r²SCAN+rVV10": {"top": {"ionisation_energy": 7.88, "electron_affinity": 3.73}, "bottom": {"ionisation_energy": 7.87, "electron_affinity": 3.72}, "gap": 4.15}, "one-shot HSE06": {"top": {"ionisation_energy": 8.68, "electron_affinity": 3.31}, "bottom": {"ionisation_energy": 8.67, "electron_affinity": 3.29}, "gap": 5.37}}, "r²SCAN+rVV10_sites": [{"what": "Ga", "depth_under_the_top_layer_A": 0.07, "coordination": 3.9, "bond_A": 1.866, "bader_charge_e": 1.9}, {"what": "Ga", "depth_under_the_top_layer_A": 0.3, "distances_to_those_before_A": [3.54], "coordination": 4.8, "bond_A": 1.956, "bader_charge_e": 1.94}, {"what": "O vacancy", "depth_under_the_top_layer_A": -1.2, "distances_to_those_before_A": [2.55, 3.1]}]}, "in the second layer": {"search": "PET-MAD relaxed 986 starts, of which 0 left the phase, and r²SCAN+rVV10 relaxed 6. Of PET-MAD's starts, 30 came from the forms that like dopants or hosts take. The others ended +0.24, +0.25, +0.87, +0.99 and +1.00 eV from this one.", "r²SCAN+rVV10_change_in_the_bonds_far_from_them_A": 0.04, "that_change_in_each_layer_from_the_top_A": [0.85, 0.42, 0.1, 0.05, 0.03, 0.02], "solution_energy_eV_per_Ga": {"r²SCAN+rVV10": 0.522, "r²SCAN": 0.539, "PBEsol": 0.478, "LDA": 0.472, "one-shot HSE06": 0.553, "methods_agree_on_the_sign": "yes"}, "change_from_the_undoped_film_in_the_top's_vacuum_over_the_bottom's_eV": {"PBEsol": -0.78, "LDA": -0.77}, "the_film's_own_edges_eV": {"r²SCAN+rVV10": {"top": {"ionisation_energy": 6.82, "electron_affinity": 2.75}, "bottom": {"ionisation_energy": 8.12, "electron_affinity": 4.05}, "gap": 4.07}, "one-shot HSE06": {"top": {"ionisation_energy": 7.57, "electron_affinity": 2.48}, "bottom": {"ionisation_energy": 8.86, "electron_affinity": 3.77}, "gap": 5.09}}, "r²SCAN+rVV10_sites": [{"what": "Ga", "depth_under_the_top_layer_A": 2.49, "coordination": 4.1, "bond_A": 1.889, "bader_charge_e": 1.95}, {"what": "Ga", "depth_under_the_top_layer_A": 2.53, "distances_to_those_before_A": [5.09], "coordination": 4.5, "bond_A": 1.914, "bader_charge_e": 1.94}, {"what": "O vacancy", "depth_under_the_top_layer_A": -1.25, "distances_to_those_before_A": [5.21, 4.21]}]}, "in the middle": {"search": "PET-MAD relaxed 840 starts, of which 247 left the phase, and r²SCAN+rVV10 relaxed 4. Of PET-MAD's starts, 31 came from the forms that like dopants or hosts take. The others ended -0.07 (out of the phase), +0.21 and +0.21 eV from this one.", "r²SCAN+rVV10_change_in_the_bonds_far_from_them_A": 0.16, "that_change_in_each_layer_from_the_top_A": [0.05, 0.09, 0.3, 0.53, 0.34, 0.25], "solution_energy_eV_per_Ga": {"r²SCAN+rVV10": 0.844, "r²SCAN": 0.829, "PBEsol": 0.804, "LDA": 0.888, "one-shot HSE06": 0.855, "methods_agree_on_the_sign": "yes"}, "change_from_the_undoped_film_in_the_top's_vacuum_over_the_bottom's_eV": {"PBEsol": 0.21, "LDA": 0.22}, "the_film's_own_edges_eV": {"r²SCAN+rVV10": {"top": {"ionisation_energy": 7.36, "electron_affinity": 3.61}, "bottom": {"ionisation_energy": 7.6, "electron_affinity": 3.86}, "gap": 3.74}, "one-shot HSE06": {"top": {"ionisation_energy": 8.12, "electron_affinity": 3.11}, "bottom": {"ionisation_energy": 8.37, "electron_affinity": 3.35}, "gap": 5.01}}, "r²SCAN+rVV10_sites": [{"what": "Ga", "depth_under_the_top_layer_A": 7.85, "coordination": 4.4, "bond_A": 1.919, "bader_charge_e": 1.93}, {"what": "Ga", "depth_under_the_top_layer_A": 5.29, "distances_to_those_before_A": [3.41], "coordination": 4.0, "bond_A": 1.891, "bader_charge_e": 1.94}, {"what": "O vacancy", "depth_under_the_top_layer_A": 7.21, "distances_to_those_before_A": [2.14, 2.16]}]}}, "r²SCAN+rVV10_structure_with_the_dopants_in_the_top_layer": {"cell_A": [[10.217, 0.0, 0.0], [0.0, 5.208, 0.0], [0.0, 0.0, 29.3]], "fractional_positions": {"O": "0.7155 0.7282 0.7608; 0.9693 0.1666 0.7544; 0.4785 0.2516 0.7513; 0.9578 0.6621 0.7020; 0.4606 0.7599 0.7015; 0.2361 0.3633 0.6989; 0.7298 0.2462 0.6887; 0.2412 0.8851 0.6736; 0.7187 0.7562 0.6699; 0.4827 0.2797 0.6612; 0.9907 0.2301 0.6602; 0.4774 0.7928 0.6122; 0.9791 0.7674 0.6101; 0.2701 0.2670 0.5975; 0.7747 0.2344 0.5967; 0.2368 0.7477 0.5856; 0.7391 0.7290 0.5829; 0.5433 0.2004 0.5699; 0.0374 0.1993 0.5664; 0.5130 0.6946 0.5228; 0.0132 0.6938 0.5218; 0.3176 0.2427 0.5066; 0.8154 0.2397 0.5056; 0.2764 0.7504 0.4966; 0.7777 0.7487 0.4932; 0.5824 0.2876 0.4783; 0.0864 0.2947 0.4780; 0.5606 0.7834 0.4313; 0.0543 0.7917 0.4311; 0.3583 0.2414 0.4169; 0.8578 0.2468 0.4167; 0.3175 0.7338 0.4081; 0.8198 0.7447 0.4027; 0.1215 0.2008 0.3891; 0.6207 0.2202 0.3876; 0.1232 0.7305 0.3373; 0.6201 0.7797 0.3337; 0.8885 0.2547 0.3305; 0.3743 0.1747 0.3282; 0.3792 0.6834 0.3232; 0.8753 0.7599 0.3122; 0.1588 0.2774 0.2964; 0.6532 0.3311 0.2941; 0.1060 0.7768 0.2466; 0.3922 0.8425 0.2422; 0.6725 0.8275 0.2403; 0.9010 0.2760 0.2392", "Zr": "0.8365 0.9434 0.7255; 0.5947 0.5055 0.7236; 0.3428 0.5739 0.6465; 0.8542 0.5175 0.6403; 0.3911 0.9565 0.5528; 0.8847 0.9446 0.5504; 0.4284 0.5357 0.4626; 0.9305 0.5325 0.4609; 0.4695 0.9487 0.3732; 0.9741 0.9546 0.3706; 0.0095 0.5087 0.2777; 0.5355 0.6473 0.2728", "Ga": "0.0604 0.3724 0.7160; 0.3746 0.0884 0.7082", "Hf": "0.6234 0.0403 0.6316; 0.1233 0.0285 0.6244; 0.1676 0.4548 0.5393; 0.6663 0.4496 0.5387; 0.2078 0.0321 0.4493; 0.7095 0.0412 0.4480; 0.2547 0.4366 0.3593; 0.7404 0.4754 0.3575; 0.2490 0.9259 0.2847; 0.7847 0.0629 0.2750"}}, "notes_on_the_results": {"doubts": ["The film with the dopants in the middle is only metastable. Another, in which the bonds far from them change by 0.23 Å, lies 0.07 eV a cell lower in r²SCAN+rVV10. No barrier towards the lower film was calculated, so this one may only rest on a shoulder on the way there.", "With the dopants in the second layer, the O vacancy has ended at or partly at the top face, so the values there include its own segregation.", "The undoped film may have such a lower form too, whether or not its own record has found one, so this doesn't show that the dopants cause it."]}, "run_times": ["a crystal's r²SCAN+rVV10 relaxation in VASP, with steps from PET-MAD, 8 runs (10 to 24 atoms): 246 to 776 s each on 16 vCPUs (AMD EPYC, Intel Xeon).", "a search of the faces with the learned potential PET-MAD, 4 runs (36 to 72 atoms): 219 to 600 s each on 16 vCPUs (AMD EPYC, Intel Xeon).", "a film's r²SCAN+rVV10 relaxation in VASP, with steps from PET-MAD, 18 runs (36 to 72 atoms): 620 to 2,194 s each on 16 vCPUs (AMD EPYC, Intel Xeon).", "a search of the dopants' sites with the learned potential PET-MAD, 12 runs (71 atoms): 235 to 734 s each on 32 vCPUs (AMD EPYC, Intel Xeon).", "a search of the dopants' sites with the learned potential PET-MAD, 13 runs (71 atoms): 32 to 171 s each on 8 vCPUs (AMD EPYC, Intel Xeon).", "a film's single points in VASP, in r²SCAN+rVV10, r²SCAN, PBEsol and the LDA, with Bader's charges by critic2, 4 runs (71 to 72 atoms): 1,058 to 2,230 s each on 16 vCPUs (AMD EPYC).", "a film's one-shot HSE06 single point in VASP, after one in r²SCAN+rVV10, 4 runs (71 to 72 atoms): 820 to 1,168 s each on 16 vCPUs (AMD EPYC).", "a crystal's single points in VASP, in r²SCAN+rVV10, r²SCAN, PBEsol and the LDA, with Bader's charges by critic2 (24 atoms): 379 s on 8 vCPUs (AMD EPYC).", "a crystal's one-shot HSE06 single point in VASP, after one in r²SCAN+rVV10 (24 atoms): 148 s on 16 vCPUs (AMD EPYC).", "a crystal's single points in VASP, in r²SCAN+rVV10, r²SCAN, PBEsol and the LDA, with Bader's charges by critic2, 2 runs (10 to 12 atoms): 176 to 196 s each on 16 vCPUs (AMD EPYC).", "a crystal's one-shot HSE06 single point in VASP, after one in r²SCAN+rVV10, 2 runs (10 to 12 atoms): 135 to 215 s each on 8 vCPUs (AMD EPYC)."]}